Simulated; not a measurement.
{"property": "capture of carriers at a defect's level", "host": "α-quartz SiO₂", "formula": "SiO2", "space_group": "P3_221", "defect": "Hf on a site of Si next to an interstitial F", "symbol": "Hf_Si–F_i", "level": "(0/-1)", "method": "Every value is calculated by DFT, and not measured, in our plane-wave PAW DFT code. Each is under its method's name: the screened hybrid HSE06; DD-r²SCAN, which is r²SCAN with a share of 1/ε∞ = 0.417 of unscreened exact exchange; the middle-range hybrid HISS; or plain r²SCAN, whose gap is too narrow. The cell has 144 sites, on r²SCAN's lattice, with one mean-value k-point and smooth cutoffs centred on 510 eV (HSE06 and HISS) and 570 eV (DD-r²SCAN and r²SCAN). Each charge's start came from a search of many sites, shapes and spins in r²SCAN and HSE06, on an earlier build. HSE06 relaxed those starts. To find two states that a downhill path joins, one charge's structure is then given the other charge and relaxed. Each method relaxed both states at those spins, and followed each along the line through the minima, with closed shells kept unpolarised. Lower electronic states were searched for at both minima's structures, and not at the other points. The points take a looser SCF tolerance than the default, which moved a test's energy by under 0.2 meV. Where the carrier leaves its orbital on the defect, the difference of the two curves is extended as a straight line. Levels have Kumagai and Oba's correction (Phys. Rev. B 89, 195205), and count from that method's own band edges. The ions beyond the cell are added, as a second vibration that a point charge displaces, to the relaxation energies, Huang–Rhys factors, light, barriers and cross-sections. Cross-sections follow Alkauskas, Yan and Van de Walle (Phys. Rev. B 90, 075202), on each method's anharmonic curves. All take HSE06's electron–phonon coupling with the bands within 26 meV of the edge, uncorrected for the cell's charge, and a point charge's Sommerfeld factor at HSE06's harmonic mean mass. That analysis is by our own code. There is no spin–orbit coupling, dispersion term, vibrational entropy or narrowing of the gap by vibrations.", "lab_check": {"result": "This kind missed most of the marks that were set before it was compared with measurements. Only its levels passed. The figures are HSE06's, mostly for Si, Ge and GaN, and no gate oxide or silicon nitride was checked.", "levels": "Passed in HSE06 and DD-r²SCAN, and missed in the other two. 55 of 57 were found, and missed by 0.13 eV on average (10% of the gap), and by up to 0.67. DD-r²SCAN's missed by 0.13, HISS's by 0.18 and r²SCAN's by 0.28. Differences within a host missed by 0.14 eV, which is 90% of their mean size, though those over 0.2 eV had the right sign in 93% of pairs. The only three in oxides (Ga₂O₃ and ZnO) were all about 0.4 eV too shallow (34 to 71% of their depth). HSE06's gaps of GaN and AlN are 8% too narrow, and the other hybrids' 5 to 16% too wide. Oxides' gaps may be further off.", "relaxation_energies": "Missed. 20 were too large by 0.17 eV on average (53% of the measured mean), as an offset and not a factor, and the other hybrids' were larger still. In GaN about 0.07 eV of that comes from how the measured ones are defined. Changes within a host were good to 28%, and those over 0.1 eV had the right sign in 96% of pairs. Ten phonon energies were 37% too low, largely as they leave out the ions beyond the cell.", "light": "Missed. All 16 energies were too low, by 0.45 eV on average (17%; DD-r²SCAN's missed by 12% and HISS's by 11%) and by up to 1.3 in ZnO, though changes over 0.2 eV within a host all had the right sign. Ten widths in GaN were within 11% on average, but their order was unreliable.", "cross_sections": "Missed badly. 30 of 44 got a value. The 16 that release under three times their relaxation energy were off by a median factor of 10, and by up to 10⁵. The other 14 were off by a median factor of about 6,000, and by up to 10¹⁰ or more, nearly all too low, as were all 7 at attractive centres.", "barriers": "Missed. The cross-sections' own had a value for only 11, which missed by 0.02 eV on average, or as much as their size. Of the 16 classical barriers on the curves, 8 were under 0.1 eV, and the rest were 0.12 to 2.3 eV. So a high barrier or a small cross-section here doesn't show that the real capture is slow."}, "known_error": "A random sample, of 69 levels of 25 defects, was repeated in HSE06 in a cell about twice as large, at one k-point. In gaps over 2 eV the levels moved by 0.3% of the gap on average, the relaxation energies by 1.5% of their mean and the barriers by 5% of theirs. In narrower gaps those were 1.3%, 7% and 27%, the last mostly in a few cases. Cross-sections typically moved under twofold, but at worst by over 10⁵ (in Ge). By the later, fuller set of those repeats, about one in nine distances between the minima, and one in seven Huang–Rhys factors, moved by 10% or more. Searching 26 crossings in all coordinates changed their barriers by about 20% of their mean, and lowered 5 by over 0.1 eV. In a small cell, VASP's HSE06 repeated 172 sums of the two relaxation energies to 0.3% of their mean in the wider gaps, and to 0.5% in the narrower. In one more it ended in another electronic state, and was 55% higher. A barrier that rests on an extended curve is rough. Searching 61 defects again, with three times the random moves, found a lower state at 7 of their 183 stable charges (4%).", "definitions": "Q is the mass-weighted distance along the straight line from the higher charge's minimum (x = 0) to the lower's (x = 1). A charge's relaxation energy is its energy at the other's structure above its own minimum. Its phonon energy is from the cell's curvature along Q about that minimum, and its Huang–Rhys factor counts the phonons in its relaxation. A barrier on the curves is the least classical energy at which the two states meet, with the carrier at its band's edge. Tunnelling or a crossing off the line can make a real activation energy far lower, and a repulsive centre's field adds to it. Marcus's is (released − λ)²/4λ, for the mean relaxation energy λ, where the two are within twofold. A capture is inverted if it releases more than the final charge's relaxation energy. Light's energies are vertical ones, between the level and that band's edge. They're given where they lie in the gap and both charges keep the carrier on the defect, and don't show that it glows. A width is at half height, for a Gaussian. It takes one vibration along the line for all those in the cell, and so is narrower than they would give wherever soft and stiff ones both take part. A cross-section is for direct capture by many phonons alone, into one final structure, and is the coefficient over √(3kT/m), with the density-of-states mass. It leaves out capture through excited or hydrogen-like states, other vibrations, Auger capture and light, so a real one can be far larger. The carrier is taken to be in its band, though many oxides trap holes by themselves. A host's atom between the sites, with an empty site beside it, has sometimes just swung aside by about 1 Å, with its bonds whole. A small v is a vacancy.", "notes_with_values_in_HSE06_unless_they_name_another_method": ["Some of these results are doubtful; see the notes after them."], "band_gap_eV": {"HSE06": 7.82, "DD-r²SCAN": 10.58, "HISS": 8.97, "r²SCAN": 6.61}, "level_above_valence_band_eV": {"HSE06": 1.98, "DD-r²SCAN": 3.66, "HISS": 2.54, "r²SCAN": 1.26}, "distance_between_the_minima_u½Å": {"HSE06": 3.83, "DD-r²SCAN": 3.57, "HISS": 3.63, "r²SCAN": 3.76}, "longest_move_of_an_atom_Å": {"HSE06": 0.27, "DD-r²SCAN": 0.25, "HISS": 0.24, "r²SCAN": 0.29}, "part_of_each_relaxation_energy_from_ions_beyond_the_cell_eV": 0.33, "states": [{"charge": 0, "net_spin_μB": 1, "structure_in_HSE06": "One Hf lies on a 4-fold site of Si, with 4 O at 1.92 to 2.11 Å and 1 F at 2.00 Å. One F lies between the sites, with 1 Hf at 2.00 Å, 2 O at 2.10 to 2.60 Å and 1 Si at 2.67 Å. One O lies between the sites, with 1 Si at 1.64 Å, 1 F at 2.10 Å and 1 Hf at 2.11 Å. A 2-fold site of O is empty, 1.45 Å from the Hf, 1.05 Å from the F and 1.15 Å from the O.", "relaxation_is_a_rough_one_from_an_extended_curve_in": "r²SCAN", "relaxation_energy_eV": {"HSE06": 1.42, "DD-r²SCAN": 1.81, "HISS": 1.72, "r²SCAN": 1.05}, "phonon_energy_meV": {"HSE06": 30, "DD-r²SCAN": 33, "HISS": 32, "r²SCAN": 27}, "Huang_Rhys_factor": {"HSE06": 39.0, "DD-r²SCAN": 48.0, "HISS": 46.0, "r²SCAN": 29.0}}, {"charge": -1, "net_spin_μB": 0, "structure_in_HSE06": "One O lies between the sites, with 2 Si at 1.61 to 1.63 Å. One Hf lies 0.36 Å from a 4-fold site of Si, with 4 O at 1.95 to 2.00 Å and 1 F at 1.97 Å. One F lies between the sites, with 1 Hf at 1.97 Å, 8 O at 2.50 to 3.22 Å and 3 Si at 2.57 to 2.99 Å. One O lies between the sites, with 1 Si at 1.57 Å and 1 Hf at 1.99 Å. A 2-fold site of O is empty, 3.49 Å from the O, 1.27 Å from the Hf and 1.23 Å from the F. A 2-fold site of O is empty, 1.02 Å from the O, 3.38 Å from the Hf and 3.69 Å from the F. The two empty sites are 2.65 Å apart. Only an atom's twelve nearest neighbours are counted, and others may be as near as the last.", "relaxation_energy_eV": {"HSE06": 2.02, "DD-r²SCAN": 2.12, "HISS": 2.1, "r²SCAN": 1.8}, "phonon_energy_meV": {"HSE06": 30, "DD-r²SCAN": 34, "HISS": 33, "r²SCAN": 28}, "Huang_Rhys_factor": {"HSE06": 59.0, "DD-r²SCAN": 55.0, "HISS": 56.0, "r²SCAN": 54.0}}], "electron_capture": {"reaction": "Hf_Si–F_i(0) + e⁻ → Hf_Si–F_i(-1)", "centre": "neutral", "energy_released_eV": {"HSE06": 5.84, "DD-r²SCAN": 6.92, "HISS": 6.44, "r²SCAN": 5.35}, "Marcus's_barrier_eV": {"HSE06": 2.46, "DD-r²SCAN": "over 2.5", "HISS": "over 2.5", "r²SCAN": "over 2.5"}, "emitted_light_eV": {"HSE06": 3.81, "DD-r²SCAN": 4.8, "HISS": 4.34, "r²SCAN": 3.55}, "its_width_at_0_K_eV": {"HSE06": 0.75, "DD-r²SCAN": 0.77, "HISS": 0.77, "r²SCAN": 0.72}, "absorbed_light_that_frees_the_carrier_eV": {"HSE06": 7.26, "DD-r²SCAN": 8.73, "HISS": 8.15}, "direct_multiphonon_cross_section_at_300_K_cm²": {"HSE06": "under 1e-24", "DD-r²SCAN": "under 1e-24", "HISS": "under 1e-24", "r²SCAN": "under 1e-24"}, "in_HSE06": {"coupling_eV_per_u½Å": 0.022, "coupling_taken_at": "Hf_Si–F_i(0)", "Sommerfeld_factor_at_300_K": 1.0}}, "hole_capture": {"reaction": "Hf_Si–F_i(-1) + h⁺ → Hf_Si–F_i(0)", "centre": "attractive", "energy_released_eV": {"HSE06": 1.98, "DD-r²SCAN": 3.66, "HISS": 2.54, "r²SCAN": 1.26}, "barrier_rests_on_an_extended_curve_in": "HSE06, DD-r²SCAN, HISS and r²SCAN", "barrier_on_the_curves_eV": {"HSE06": "0.0 to 0.1, by where the extension begins", "r²SCAN": 0.02}, "Marcus's_barrier_eV": {"HSE06": 0.01, "DD-r²SCAN": 0.37, "HISS": 0.05, "r²SCAN": 0.0}, "emitted_light_eV": {"HSE06": 0.57, "DD-r²SCAN": 1.85, "HISS": 0.82}, "its_width_at_0_K_eV": {"DD-r²SCAN": 0.66, "HISS": 0.62}, "absorbed_light_that_frees_the_carrier_eV": {"HSE06": 4.01, "DD-r²SCAN": 5.78, "HISS": 4.64, "r²SCAN": 3.06}, "doubts_on_the_cross_section": "An attractive centre often captures much faster through its hydrogen-like states. A value over 1.0e-14 cm² passes what s-wave scattering allows at 300 K, so it only shows that the capture is very fast.", "direct_multiphonon_cross_section_at_300_K_cm²": {"DD-r²SCAN": 8e-18, "HISS": 6.6e-14, "r²SCAN": 1.2e-12}, "its_range_among_the_hybrids_in_decades": 3.9, "in_HSE06": {"coupling_eV_per_u½Å": 0.02, "coupling_taken_at": "Hf_Si–F_i(0)", "Sommerfeld_factor_at_300_K": 63.0}}, "agreement_between_methods": {"the_level_lies": {"in the gap's lower half": "HSE06, DD-r²SCAN, HISS and r²SCAN"}, "the_lower_barrier_on_the_curves_is": {"the hole's": "DD-r²SCAN, HISS and r²SCAN"}, "the_electron's_capture_is": {"inverted": "HSE06, DD-r²SCAN, HISS and r²SCAN"}, "the_hole's_capture_is": {"inverted": "HSE06, DD-r²SCAN, HISS and r²SCAN"}, "range_of_λ_among_the_hybrids_as_percent_of_its_mean": 13}, "atoms_in_HSE06": {"orbital_that_takes_the_carrier": "By Löwdin's projections at x = 0.5 and one k-point, which can make like atoms differ, it has 64% on O1 (mostly p), 15% on F1 (mostly p) and 10% on O5 (mostly p), and 0% on the half of the atoms that is furthest from the defect.", "bonds_and_near_distances_that_change_most_Å_from_0_to_-1": ["F1–O1 2.10 → 2.53", "Hf1–O1 2.111 → 1.994", "O4–Hf1 1.926 → 2.000", "Si1–O1 1.640 → 1.571", "Si1–O6 1.599 → 1.633", "O3–Hf1 1.925 → 1.953", "Hf1–F1 1.997 → 1.968"], "columns": "atom | place at x = 0, in Å from the defect's middle | move to x = 1, in Å | moments at x = 0 and 1, in μB | Bader charges likewise", "nearest_atoms": ["Hf1 | -1.14 0.00 0.51 | 0.16 0.06 -0.07 | 0.00 0.00 | 2.78 2.81", "F1 | 0.55 -0.99 0.09 | 0.02 -0.16 0.14 | 0.20 0.00 | -0.66 -0.79", "O1 | 0.42 1.03 -0.47 | -0.15 0.20 -0.11 | 0.68 0.00 | -1.00 -1.55", "Si1 | 1.56 0.79 -1.63 | -0.14 0.07 0.05 | 0.02 0.00 | 3.34 3.33", "O2 | -2.35 0.61 -0.85 | -0.02 -0.08 0.01 | 0.00 0.00 | -1.50 -1.53", "O3 | -1.19 1.31 1.91 | 0.03 -0.02 0.03 | 0.00 0.00 | -1.50 -1.52", "O4 | -2.02 -1.56 1.22 | 0.05 0.05 -0.02 | 0.00 0.00 | -1.52 -1.56", "O5 | 1.17 2.10 -2.46 | 0.10 -0.08 -0.24 | 0.07 0.00 | -1.63 -1.67", "O6 | 1.32 -0.53 -2.50 | -0.08 -0.02 0.10 | 0.00 0.00 | -1.67 -1.68"]}, "curves_in_HSE06": {"columns": "x | Q in u½Å | the cell's energy in eV above its own minimum, of Hf_Si–F_i(0) | of Hf_Si–F_i(-1). Brackets mark a point that the curve leaves out, as one charge's electrons are changing their state there or before it, and a dash one that wasn't obtained.", "points": ["-1.10 | -4.22 | 2.635 | 9.002", "-0.84 | -3.23 | 1.430 | 6.631", "-0.58 | -2.22 | 0.627 | 4.633", "-0.31 | -1.20 | 0.170 | 3.056", "0.00 | 0.00 | 0.000 | 1.692", "0.25 | 0.96 | 0.092 | 0.925", "0.50 | 1.91 | 0.342 | 0.402", "0.75 | 2.87 | 0.704 | 0.099", "1.00 | 3.83 | (1.085) | 0.000", "1.30 | 4.96 | (1.414) | 0.136", "1.62 | 6.22 | – | 0.597", "1.96 | 7.50 | – | 1.398", "2.31 | 8.85 | – | 2.597"]}, "host_crystal": {"primitive_cell_Å": ["4.9192 0.0000 0.0000", "-2.4596 4.2602 0.0000", "0.0000 0.0000 5.4160"], "supercell_matrix": [[-2, 1, 0], [-2, -3, 0], [2, 1, 2]], "nearest_image_Å": 13, "means_over_directions_in_r²SCAN": {"optical_permittivity": 2.4, "static_permittivity": 4.5, "mean_longitudinal_optical_phonon_meV": 124}, "masses_of_one_band_and_valley_in_HSE06": {"electron": {"density_of_states": 0.49, "harmonic_mean": 0.49}, "hole": {"density_of_states": 4.2, "harmonic_mean": 3.0}}}, "notes_on_the_results": {"notes_with_values_in_HSE06_unless_they_name_another_method": ["This Hf_Si–F_i(-1) lies 0.08 eV above the lowest that was found at that charge, and so is metastable. The level between the two charges' lowest states is at 1.90 eV from the valence band's edge.", "In HSE06 the carrier changes its orbital on the defect between the minima. The curves keep to one orbital, so barriers beyond that change are less sure.", "A level that involves a strongly relaxed state can depend on the cell. "]}, "run_times": ["HSE06 relaxation and search for lower electronic states in our DFT code, 4 runs (145 atoms): 18 to 36 s each on one H100.", "HSE06 in our DFT code: both charges' relaxations, the points of both curves, and the searches for lower electronic states (145 atoms): 143 s on one H100.", "HSE06 relaxation of the perfect supercell, and band edges in the primitive cell, in our DFT code (144 atoms): 15 s on one H200.", "HSE06 electron–phonon couplings with the band edges in our DFT code (145 atoms): 115 s on one H100.", "DD-r²SCAN in our DFT code: both charges' relaxations, the points of both curves, and the searches for lower electronic states (145 atoms): 234 s on one H100.", "DD-r²SCAN relaxation of the perfect supercell, and band edges in the primitive cell, in our DFT code (144 atoms): 16 s on one H200.", "HISS in our DFT code: both charges' relaxations, the points of both curves, and the searches for lower electronic states (145 atoms): 193 s on one H100.", "HISS relaxation of the perfect supercell, and band edges in the primitive cell, in our DFT code (144 atoms): 24 s on one H200.", "r²SCAN in our DFT code: both charges' relaxations, the points of both curves, and the searches for lower electronic states (145 atoms): 885 s on 32 vCPUs (AMD EPYC 9755).", "r²SCAN relaxation of the perfect supercell, and band edges in the primitive cell, in our DFT code (144 atoms): 10 s on 32 vCPUs (AMD EPYC)."]}